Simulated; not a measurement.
{"formula": "GeS2", "space_group": "P2_1/c", "property": "relaxed structure and ground state", "method": {"name": "r²SCAN", "program": "ABINIT 10.8.3", "in_general": "The crystal is relaxed with density functional theory in ABINIT, a plane-wave PAW code, using r²SCAN, a meta-GGA functional, with spin. DFT starts from a learned potential's guess (PET-MAD or PET-OMat) where that lies near the starting structure, and from the starting structure too where the guess goes far. A few collinear magnetic orders are tried wherever a moment survives, and the relaxation keeps the starting symmetry unless such an order lowers it. All this is at 0 K, for perfectly ordered crystals, without zero-point energy, spin–orbit coupling, a Hubbard U or long-range dispersion forces. ABINIT's PAW files are the JTH set, which was made with PBE."}, "values": {"volume_Å3_per_atom": 28.04, "density_g_per_cm3": 2.7, "formation_energy_eV_per_atom": -0.391, "band_gap_eV": 2.68, "least_direct_gap_eV": 2.68, "magnetic_order": "none"}, "structure": {"cell": {"a": 6.799, "b": 16.336, "c": 12.119, "beta": 91.09}, "sites": [["Ge", "4e", 0.1644, 0.1539, 0.2807], ["Ge", "4e", 0.1625, 0.6924, 0.7787], ["Ge", "4e", 0.3388, 0.1541, 0.72], ["Ge", "4e", 0.3344, 0.5027, 0.7128], ["S", "4e", 0.0841, 0.1718, 0.6047], ["S", "4e", 0.1572, 0.6803, 0.2131], ["S", "4e", 0.1643, 0.6066, 0.6362], ["S", "4e", 0.2224, 0.0393, 0.3762], ["S", "4e", 0.2748, 0.1115, 0.1171], ["S", "4e", 0.3365, 0.2434, 0.8582], ["S", "4e", 0.3438, 0.0287, 0.7927], ["S", "4e", 0.4134, 0.672, 0.896]], "relaxed_in": "r²SCAN", "starting_structure": "a measured one from the Crystallography Open Database", "before_relaxation": {"space_group": "P2_1/c", "cell": {"a": 6.72, "b": 16.101, "c": 11.436, "beta": 90.88}, "sites": [["Ge", "4e", 0.157, 0.1531, 0.2787], ["Ge", "4e", 0.1734, 0.6927, 0.7777], ["Ge", "4e", 0.3286, 0.1514, 0.7202], ["Ge", "4e", 0.3396, 0.5026, 0.7057], ["S", "4e", 0.0728, 0.1681, 0.6], ["S", "4e", 0.1687, 0.6773, 0.2141], ["S", "4e", 0.1767, 0.6091, 0.6236], ["S", "4e", 0.221, 0.037, 0.3774], ["S", "4e", 0.2708, 0.1126, 0.1067], ["S", "4e", 0.3274, 0.2436, 0.8631], ["S", "4e", 0.3339, 0.0255, 0.7989], ["S", "4e", 0.4211, 0.6684, 0.902]]}}, "measured": ["Measured at an unlisted temperature: a = 6.720 Å, b = 16.101 Å, c = 11.436 Å and β = 90.88° (Dittmar and Schäfer, Acta Crystallographica B 31, 2060, 1975; COD 2106673). The relaxed volume is 8.8% larger. In the measured cell, the relaxed fractional coordinates put every atom within 0.18 Å of its measured place."], "notes_on_the_results": {"notes": ["Relaxed GeS₂: space group P2_1/c, 48 atoms in the primitive cell, 28.04 Å³ per atom, 2.70 g/cm³", "Neighbours: Ge1, Ge2, Ge3 and Ge4 have 4 S at 2.22 to 2.24 Å [GeS₄ tetrahedron, angles 98 to 116°]. S1, S2, S3, S4, S5, S6, S7 and S8 have 2 Ge at 2.22 to 2.24 Å (82 to 102° apart). The shortest Ge–Ge distance is 2.93 Å.", "The strongest bonds, judged by their lengths, form layers, and the shortest contact between those is S–S at 3.65 Å.", "DFT ends in this structure both from the starting structure and from a learned potential's guess.", "Formation energy: −0.391 eV per atom, from Ge (space group Fd-3m) and orthorhombic S₈ (space group Fddd).", "Magnetism: no moments survive from a start with parallel spins.", "Band gap (r²SCAN): 2.68 eV, direct, at Γ."]}, "run_times": {"this_calculation": ["The learned potential PET-MAD, first guess at the structure, which DFT may not use (48 atoms): 14 s on 4 vCPUs (Intel Xeon).", "ABINIT, r²SCAN single point, 2 runs (48 atoms, spin-polarised, light settings): 31 min (6 k-points) and 33 min (4 k-points) on 16 vCPUs (AMD EPYC).", "The learned potential PET-OMat, finite-difference Hessian to precondition DFT's relaxation, 3 runs (48 atoms): 15 to 17 s each on 4 vCPUs (AMD EPYC), summing to 48 s.", "ABINIT, r²SCAN relaxation, 3 runs (48 atoms): from 82 min (4 k-points, 6 steps) to 2.1 h (16 k-points, 3 steps) on 16 vCPUs, summing to 5.0 h.", "ABINIT, r²SCAN single point with band energies (48 atoms, 8 k-points, bands at 32 k-points): 56 min on 16 vCPUs (Intel Xeon).", "Together these used 112 vCPU-hours."]}}